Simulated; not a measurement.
{"formula": "NiS", "space_group": "R3m", "property": "relaxed structure and ground state", "method": {"name": "revPBE+D3", "program": "dft", "in_general": "The crystal is relaxed with density functional theory in a plane-wave PAW code, using revPBE+D3, with spin. That is revPBE, a GGA functional, with the D3(BJ) correction for dispersion forces. DFT starts from a learned potential's guess (PET-MAD or PET-OMat) where that lies near the starting structure, and from the starting structure too where the guess goes far. A few collinear magnetic orders are tried wherever a moment survives, and the relaxation keeps the starting symmetry unless such an order lowers it. All this is at 0 K, for perfectly ordered crystals, without zero-point energy, spin–orbit coupling or a Hubbard U."}, "caution": "Some of these results are doubtful; see the notes after them.", "values": {"volume_Å3_per_atom": 13.2, "density_g_per_cm3": 5.71, "formation_energy_eV_per_atom": -0.481, "band_gap_eV": 0.0, "magnetic_order": "none"}, "structure": {"cell": {"a": 9.413, "c": 3.097}, "sites": [["Ni", "9b", 0.0891, 0.9109, 0], ["S", "9b", 0.2206, 0.7794, 0.1468]], "relaxed_in": "revPBE+D3", "starting_structure": "a measured one from the Crystallography Open Database", "before_relaxation": {"space_group": "R3m", "cell": {"a": 9.607, "c": 3.143}, "sites": [["Ni", "9b", 0.0877, 0.9123, 0], ["S", "9b", 0.2211, 0.7789, 0.1421]]}}, "measured": ["Measured at an unlisted temperature: a = 9.607 Å and c = 3.143 Å (Grice and Ferguson, The Canadian Mineralogist 12, 248, 1974; COD 9004078). The relaxed volume is 5.4% smaller. In the measured cell, the relaxed fractional coordinates put every atom within 0.03 Å of its measured place."], "notes_on_the_results": {"notes": ["Relaxed NiS: space group R3m, 6 atoms in the primitive cell, 13.20 Å³ per atom, 5.71 g/cm³", "Neighbours: Ni has 5 S (1 at 2.19, 2 at 2.24 and 2 at 2.33 Å) and 2 Ni at 2.52 Å. S has 5 Ni (1 at 2.19, 2 at 2.24 and 2 at 2.33 Å).", "Formation energy: −0.481 eV per atom, from ferromagnetic fcc Ni (space group Fm-3m) and orthorhombic S₈ (space group Fddd).", "D3's coefficients for Ni aren't steady in this crystal. As its lengths go from 85% to 102%, their change moves D3's energy by 36 meV per atom, by the program s-dftd3. In our tests of HSE06+D3, crystals in which it moved by over 8 meV per atom typically came out 2% larger in volume than in r²SCAN+rVV10, and others 3% smaller. So this cell and its energy may be false.", "Magnetism: no moments. No lower state came from starting with parallel or opposed spins.", "Band gap (revPBE+D3): none, so it is a metal. The density of states at the Fermi level, averaged over about 0.1 eV, is 0.46 per eV per atom."], "on_the_method": {"caveats": ["D3's coefficients for Ni aren't steady in this crystal. As its lengths go from 85% to 102%, their change moves D3's energy by 36 meV per atom, by the program s-dftd3. In our tests of HSE06+D3, crystals in which it moved by over 8 meV per atom typically came out 2% larger in volume than in r²SCAN+rVV10, and others 3% smaller. So this cell and its energy may be false.", "D3's coefficients change steeply with this crystal's size, which may have given it a false cell, energy, modulus or magnetic order."]}}, "run_times": {"this_calculation": ["revPBE+D3 single point, 10 runs: from 4 s (6 atoms, 432 k-points, light settings) to 16 s (12 atoms, 216 k-points, spin-polarised, light settings) on 4 vCPUs (AMD EPYC), summing to 95 s.", "revPBE+D3 relaxation (6 atoms, 540 k-points, 6 steps): 10 s on 4 vCPUs (AMD EPYC).", "revPBE+D3 single point with band energies (6 atoms, 686 k-points, bands at 333 k-points): 20 s on 4 vCPUs (AMD EPYC).", "s-dftd3, D3 dispersion energies at several volumes (6 atoms): 1 s on 4 vCPUs (AMD EPYC).", "Together these used 8.4 vCPU-minutes."]}}